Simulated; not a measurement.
{"formula": "NiFe2O4", "space_group": "Imma", "property": "phonon spectrum", "method": {"name": "harmonic phonons by finite displacements in r²SCAN+U", "program": "The DFT code for the forces and phonopy 4.13 for the interpolation, with our own scripts for the force constants and sums", "known_error": "In our tests of r²SCAN on magnetic insulators, mostly with a U, the highest optical frequency at Γ, without any longitudinal shift, was typically 1% from the measured one and at worst 35% (17 crystals), and the entropy, which lacks the spins' part, up to 22% too low (4)."}, "notes": ["The force constants are from frozen waves at 5 distinct wavevectors, on a superlattice that is at least 11 Å across.", "The LO–TO splitting is from Born charges and ε∞ found by perturbation theory with PBEsol+U, on the crystal as relaxed in PBEsol+U, with a U of 3.5 eV on Fe and 6.2 eV on Ni, so the longitudinal modes and the highest frequency are less sure than the rest.", "The sums over the modes are given whether or not the crystal survives to each temperature, and leave out anharmonicity, thermal expansion and the spins' part.", "The forces are those of its calculated ferrimagnetic order at 0 K.", "An instability between the calculated wavevectors could be missed, as could a weak one to a uniform strain.", "The Debye temperature is that of a Debye spectrum with the same mean frequency, and can lie far from the usual one, which rests on the sound waves.", "The dispersion's lines are in the reciprocal axes of the conventional cell, and run from Γ up to the wave that doubles the primitive cell. A point with * is interpolated, which is least sure for the lowest branches, and can make a real mode imaginary. At ζ = 0 the longitudinal modes have their shift for that direction.", "Wavevectors q are in the reciprocal axes of the conventional cell.", "The remaining notes are on the crystal's structure and ground state.", "In our tests on oxides, the gap in r²SCAN with a U missed measured ones by 0.5 eV on average, and was about as often too wide as too narrow.", "r²SCAN+U can choose the wrong magnetic order, or give one to a crystal that really has none."], "structure": {"cell": {"a": 5.931, "b": 5.904, "c": 8.333}, "sites": [["Ni", "4a", 0, 0, 0], ["Fe", "4c", 0.25, 0.25, 0.25], ["Fe", "4e", 0, 0.25, 0.6211], ["O", "8h", 0, 0.0145, 0.2481], ["O", "8i", 0.2411, 0.25, 0.0095]], "relaxed_in": "r²SCAN+U (U = 2.4 eV on Ni and 2.5 eV on Fe)", "starting_structure": "a calculated one from the Materials Project"}, "values": {"has_imaginary_modes": false, "highest_frequency_cm-1": 701, "optical_frequencies_at_gamma_cm-1": [149, 151, 159, 173, 184, 198, 208, 214, 219, 220, 228, 315, 324, 332, 332, 337, 339, 347, 348, 352, 367, 371, 379, 384, 395, 404, 469, 472, 477, 482, 489, 543, 558, 565, 571, 580, 604, 680, 701], "frequencies_at_zone_boundary_cm-1": {"q = (0, 1/2, 1/2)": [100, 103, 135, 135, 142, 165, 184, 192, 199, 208, 237, 239, 253, 264, 267, 302, 326, 332, 337, 343, 356, 363, 365, 371, 376, 388, 393, 397, 453, 462, 468, 478, 484, 484, 544, 565, 573, 600, 614, 630, 688, 700], "q = (1/2, 0, 1/2)": [106, 111, 122, 126, 150, 177, 181, 188, 215, 217, 236, 250, 254, 277, 291, 298, 312, 320, 332, 334, 352, 357, 375, 375, 386, 387, 396, 405, 452, 458, 458, 468, 472, 510, 544, 553, 567, 574, 632, 655, 687, 693], "q = (0, 0, 1)": [125, 132, 135, 138, 170, 174, 190, 194, 205, 211, 232, 237, 243, 260, 288, 296, 311, 320, 335, 336, 345, 355, 387, 396, 401, 403, 403, 429, 431, 432, 469, 473, 477, 495, 544, 546, 558, 599, 653, 655, 661, 684], "q = (1/2, 1/2, 0)": [129, 129, 138, 138, 185, 185, 197, 197, 202, 202, 235, 235, 251, 251, 293, 293, 312, 312, 335, 335, 360, 360, 384, 384, 390, 390, 417, 417, 438, 438, 469, 469, 487, 487, 551, 551, 569, 569, 656, 656, 674, 674]}, "dispersion_cm-1": {"(ζ, 0, 0)": {"ζ = 0": [0, 0, 0, 149, 153, 159, 177, 184, 198, 208, 214, 219, 220, 228, 315, 324, 332, 337, 339, 341, 347, 348, 367, 371, 379, 384, 395, 399, 446, 469, 472, 477, 482, 489, 543, 558, 565, 580, 604, 670, 680, 701], "ζ = 1/2*": [94, 114, 136, 154, 154, 183, 186, 193, 194, 201, 217, 239, 265, 290, 299, 300, 303, 320, 327, 343, 345, 358, 373, 374, 380, 388, 388, 424, 454, 456, 461, 466, 480, 510, 544, 553, 562, 568, 642, 668, 669, 691], "ζ = 1": [125, 132, 135, 138, 170, 174, 190, 194, 205, 211, 232, 237, 243, 260, 288, 296, 311, 320, 335, 336, 345, 355, 387, 396, 401, 403, 403, 429, 431, 432, 469, 473, 477, 495, 544, 546, 558, 599, 653, 655, 661, 684]}, "(0, ζ, 0)": {"ζ = 0": [0, 0, 0, 149, 151, 161, 173, 187, 198, 208, 214, 219, 220, 228, 315, 324, 332, 332, 337, 339, 347, 348, 352, 367, 379, 384, 394, 404, 422, 469, 472, 477, 482, 489, 558, 565, 571, 580, 604, 657, 680, 701], "ζ = 1/2*": [90, 109, 148, 157, 163, 164, 171, 179, 188, 208, 209, 231, 253, 274, 300, 302, 302, 335, 341, 345, 353, 359, 364, 366, 384, 389, 401, 409, 447, 454, 462, 472, 486, 492, 555, 556, 566, 600, 610, 664, 665, 697], "ζ = 1": [125, 132, 135, 138, 170, 174, 190, 194, 205, 211, 232, 237, 243, 260, 288, 296, 311, 320, 335, 336, 345, 355, 387, 396, 401, 403, 403, 429, 431, 432, 469, 473, 477, 495, 544, 546, 558, 599, 653, 655, 661, 684]}, "(0, 0, ζ)": {"ζ = 0": [0, 0, 0, 149, 151, 159, 173, 184, 198, 208, 214, 219, 220, 233, 315, 324, 332, 332, 337, 339, 347, 348, 352, 371, 375, 384, 395, 404, 435, 469, 472, 478, 482, 489, 543, 565, 571, 580, 604, 660, 689, 701], "ζ = 1/2*": [81, 86, 142, 150, 152, 162, 177, 178, 198, 209, 214, 214, 215, 269, 318, 321, 326, 330, 338, 341, 343, 355, 360, 365, 384, 391, 400, 407, 449, 460, 465, 469, 477, 492, 543, 559, 566, 602, 607, 657, 680, 699], "ζ = 1": [125, 132, 135, 138, 170, 174, 190, 194, 205, 211, 232, 237, 243, 260, 288, 296, 311, 320, 335, 336, 345, 355, 387, 396, 401, 403, 403, 429, 431, 432, 469, 473, 477, 495, 544, 546, 558, 599, 653, 655, 661, 684]}}, "density_of_states": {"bin_width_cm-1": 40, "percent_of_modes": [0, 1, 3, 8, 10, 7, 5, 6, 12, 11, 4, 10, 4, 4, 5, 2, 5, 3]}, "mean_frequency_cm-1": 363, "mean_frequency_by_element_cm-1": {"Ni": 234, "Fe": 259, "O": 447}, "debye_temperature_of_the_mean_frequency_K": 696, "widest_gap_cm-1": 31, "branch_groups": [{"branches": 34, "range_cm-1": [0, 512], "kinetic_energy_percent": {"O": 50, "Fe": 33, "Ni": 18}}, {"branches": 8, "range_cm-1": [543, 701], "kinetic_energy_percent": {"O": 89, "Fe": 10}}], "zero_point_energy_meV_per_atom": 67.5, "vibrational_free_energy_meV_per_atom": {"50 K": 67, "100 K": 67, "200 K": 60, "298 K": 45, "600 K": -34, "1000 K": -195}, "vibrational_entropy_J_per_K_mol_atoms": {"50 K": 0.6, "100 K": 3.1, "200 K": 10.4, "298 K": 17.2, "600 K": 32.2, "1000 K": 44.4}, "isochoric_heat_capacity_J_per_K_mol_atoms": {"50 K": 1.6, "100 K": 6.5, "200 K": 14.8, "298 K": 19.1, "600 K": 23.2, "1000 K": 24.3}, "isochoric_specific_heat_at_298_K_J_per_g_K": 0.57, "mean_on_site_force_constant_N_per_m": {"Ni": 219, "Fe": 273, "O": 206}, "rms_displacement_along_one_axis_at_298_K_Å": {"Ni": 0.064, "Fe": 0.064, "O": 0.071}, "rms_displacement_along_one_axis_at_0_K_Å": {"Ni": 0.038, "Fe": 0.038, "O": 0.052}, "rms_displacement_by_axis_at_298_K_Å": {"Ni": {"a": 0.065, "b": 0.063, "c": 0.064}, "Fe": {"a": 0.062, "b": 0.066, "c": 0.064}, "O": {"a": 0.071, "b": 0.071, "c": 0.071}}}, "measured": ["Measured on NiFe2O4 (inverse spinel, Fd-3m): heat capacity 146.3 J/(mol K) (300 K).", "Measured on NiFe2O4 (inverse spinel, Fd-3m): highest zone-centre phonon 704 cm⁻¹ (single crystal, 300 K, polarized Raman spectroscopy).", "Measured on NiFe2O4 (alloy, Fd-3m): highest zone-centre phonon 705 cm⁻¹ (295 K, polarized Raman).", "Measured on NiFe2O4 (cubic, Fd-3m): standard entropy 18.9 J/(K·mol of atoms).", "Measured on NiFe2O4 (Fd-3m): standard entropy 126 J/(mol K) (298 K).", "Measured on NiFe2O4 (trevorite, cubic, Fd-3m): standard entropy 31.5 cal/(mol K) (298 K)."], "ground_state": {"method": "r²SCAN+U", "program": "dft", "energy_above_hull_meV_per_atom": 0, "magnetic_order": "ferrimagnetic"}, "notes_on_the_results": {"notes": ["The optical frequencies at Γ are without the shift of the longitudinal modes, which takes none above the highest.", "The zone's boundary is listed only where a wave doubles the cell. The softest mode there has 56% of its kinetic energy on Fe, 25% on O and 19% on Ni."]}, "run_times": {"this_property": ["r²SCAN+U single point (14 atoms, 6×6×6 k-mesh, spin-polarised): 36 s on 4 vCPUs (Intel Xeon).", "r²SCAN+U single point, 64 runs (spin-polarised): from 17 s (14 atoms, 6×6×6 k-mesh) to 86 s (28 atoms, 108 k-points) on 16 vCPUs, summing to 52 min.", "PBEsol+U single point, 2 runs (14 atoms, spin-polarised): 8 s (4×4×4 k-mesh) and 36 s (300 k-points) on 4 vCPUs (Intel Xeon).", "PBEsol+U relaxation (14 atoms, 4×4×4 k-mesh, spin-polarised, 5 steps): 13 s on 4 vCPUs (Intel Xeon 6975P-C).", "PBEsol+U single point with band energies (14 atoms, 300 k-points, bands at 93 k-points, spin-polarised): 26 s on 4 vCPUs (Intel Xeon 6975P-C).", "PBEsol+U single point with band energies (14 atoms, 300 k-points, bands at 4 k-points, spin-polarised): 5 s on 16 vCPUs (AMD EPYC).", "PBEsol+U DFPT permittivity and Born charges with their ground state (14 atoms, 5×5×5 k-mesh, 6×6×6 k-mesh for the field's response in a reduced basis, spin-polarised): 3.1 min on 16 vCPUs (AMD EPYC).", "phonopy, phonon spectrum and thermal properties from given force constants (14 atoms): 5 s on 4 vCPUs (AMD EPYC).", "phonopy, phonon density of states from given force constants (14 atoms): 3 s on 4 vCPUs (AMD EPYC).", "phonopy, phonon dispersion from given force constants (14 atoms): 2 s on 4 vCPUs (AMD EPYC).", "Together these used 15 vCPU-hours."]}}